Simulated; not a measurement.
{"formula": "Mg3AgGa12", "space_group": "P4/mmm", "property": "optical response and colour of a metal", "method": {"name": "r²SCAN", "program": "dft", "known_error": "In our tests on 21 metals, its reflectance near 633 nm missed the measured one by 4 percentage points in the median, but by 19 to 28 in copper, TiN and AuAl₂, and in an earlier test by 38 in VN."}, "notes": ["The spectrum is that of independent particles, without local fields or spin–orbit coupling. The free electrons' damping isn't calculated, but taken as 0.1 eV. The transitions between bands are smeared by 0.1 eV, and their lifetimes, which would smooth peaks and dips, are left out.", "A reflectance is a flat surface's at normal incidence, and the colour is that of its mirror reflection in daylight. They and ε are means over polarisations. The film is free-standing and has that mean ε, and the sunlight is AM1.5G. The sphere is far smaller than the wavelength, and a value for a range is a mean over photon energy.", "The lowest plasmon is taken as the first energy at which ε₁ rises through zero with an ε₂ under 2, or under 5 if that zero is sharp. The strongest peak of energy loss can lie far higher. Over 8 eV ε₁ often grazes zero, so the plasmon can be many eV wide, and another zero could have counted. Its energy hasn't been tested against measurement."], "values": {"unscreened_plasma_energy_of_free_electrons_eV": 8.65, "least_unscreened_plasma_energy_over_polarisations_eV": 8.18, "polarisation_of_plasmon_and_onset": "none, as they are those of the mean ε", "lowest_plasmon_eV": 13.63, "interband_onset_eV": null, "reflectance_percent": {"450 nm": 85, "550 nm": 86, "633 nm": 89, "650 nm": 90}, "permittivity_at_633_nm": {"ε1": -44, "ε2": 18}, "interband_ε2": {"0.5 eV": 139, "0.75 eV": 144, "1 eV": 119, "1.25 eV": 66, "1.5 eV": 37, "2 eV": 17, "3 eV": 8.1, "5 eV": 2.0}, "plasmonic_quality_−ε1/ε2_at_633_nm": 2.4, "colour_CIELAB": {"L*": 95, "a*": 2, "b*": 1, "C*": 2}, "sunlight_absorbed_by_an_opaque_piece_percent": 12, "daylight_through_a_10_nm_film_percent": 12, "width_of_hyperbolic_range_eV": 0.0, "absorption_of_a_small_sphere_in_water_um2_per_um3": {"400 to 700 nm": 4.3, "700 to 1350 nm": 0.83}, "mean_interband_ε2_from_800_to_2500_nm": 101}, "structure": {"cell": {"a": 4.138, "c": 16.617}, "sites": [["Mg", "1a", 0, 0, 0], ["Mg", "2g", 0, 0, 0.2512], ["Ag", "1b", 0, 0, 0.5], ["Ga", "1c", 0.5, 0.5, 0], ["Ga", "1d", 0.5, 0.5, 0.5], ["Ga", "2h", 0.5, 0.5, 0.2506], ["Ga", "4i", 0, 0.5, 0.1256], ["Ga", "4i", 0, 0.5, 0.3778]], "relaxed_in": "r²SCAN", "starting_structure": "a calculated one from the Alexandria database"}, "ground_state": {"method": "r²SCAN", "program": "dft", "energy_above_hull_meV_per_atom": 93, "magnetic_order": "none"}, "notes_on_the_results": {"notes": ["The free electrons' plasma energy is 8.65 eV (8.9 across c and 8.2 along c). With the transitions between bands, the lowest plasmon lies at 13.63 eV, where the mean ε₁ rises through zero and ε₂, with the free electrons' part, is 0.13.", "The mean ε₂ of the transitions between bands is already over 1 at 0.3 eV, the lowest energy that is looked at, so no onset is given. A clear window, in which it stays under 1 just above the plasmon, is looked for only where the plasmon lies under 5 eV.", "The absorption of a small sphere of it in water has no strong, clear peak between 0.5 and 5 eV, but rises to 53 μm² per μm³ by 5 eV. The sphere's plasmon needs ε₁ near −3.5 and a small ε₂."]}, "run_times": {"this_property": ["r²SCAN single point with independent-particle optics (16 atoms, 256 k-points, 128-point k-mesh for the optics, 191 bands, k·p interpolation between the k-points): 2.7 min on 4 vCPUs (AMD EPYC)."]}}